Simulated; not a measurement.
{"step": "HCOOH* → CHOH* + O*", "covered_by": "CO*, 8 in the cell, or 7.8 a nm²", "face": "Ir(111)", "about": "Part of a network of reactions for the thermal atomic layer deposition of Ir on itself. The slab was cut from the crystal at rev-vdW-DF2's lattice (a = 3.859 Å), and is 11.1 Å thick, with its lowest 67% of atoms held. In rev-vdW-DF2's tests of this slab with Cl, CO and an adatom, a finer k-mesh than the energies' moved an energy of adsorption by up to 0.02 eV (1.0%), a wider cell (where the site was the same) by 0.05 eV (2.3%), and more held layers by 0.06 eV (2.9%), where the percentages are of those energies' mean size.", "method": "Plane-wave PAW DFT in our DFT code. rev-vdW-DF2 made the structures and vibrations, from starts that learned potentials proposed, and r²SCAN+rVV10, optB88-vdW and RPBE are single points on those structures. optB88-vdW is close kin to rev-vdW-DF2, so their agreement shows little. RPBE has no dispersion, so it binds large fragments too weakly, to the slab and to each other. A star marks what is adsorbed. Energies are electronic, with no zero-point energy unless they say so. PET-MAD ran with D3 dispersion. The slab is Ir96, with its lowest 64 atoms held, in a cell of 1.03 nm² by 27.5 Å, with a dipole correction. Its k-mesh is 2×2 shifted for structures and 3×3 shifted for energies, which are extrapolated from a Gaussian smearing of 0.2 eV. Each energy had a search for lower electronic states. rev-vdW-DF2's also tested for a magnet, and the other methods have spin only where it found one. In a bond or a structure the slab's atoms are marked (s) and the layer's (l), and z is from the slab's highest atom under the layer alone. Atoms count as bonded within 1.22 times the sum of their covalent radii plus 0.1 Å, and hollows of different stacking aren't told apart. Wavenumbers are with the slab held still, so by the reduced mass the stretch of a bond to one of its atoms is too low, by up to about half where that atom is much the lighter. The layer is held still too, so the stretch of a heavy atom's bond to one of its light atoms can be several times too low. The layer's copies are spectators, and whatever the equation names is added to them. Every structure has that same count, which stay whole on the slab but are arranged anew, and its energy is taken against the layer alone, as its own search arranged it, which needn't be the lowest way. What is added can squeeze the spectators into the rest of a small cell, which can cost more than on a wide face at this coverage. Only a metal atom that is added, bare or in a complex, may bond to spectators, and not if one of its ligands is their like. Any other bond to one counts as another species, and so as another step. Whether such a layer would form, or last at a process's temperature, isn't tested here. Each reactant and product is at its lowest found, in a cell of its own with the whole layer.", "the_layer_alone_in_rev-vdW-DF2": {"copies_by_their_bonds": {"C to 1 Ir": 8}}, "search": "The learned potential PET-MAD began 18 scans and 40 guesses with the bonds half made, tried tops in 64 further arrangements of the spectators, and refined the lowest. DFT tried 3 of its lowest paths, and a lower one may exist. Moves between sites, of the spectators too, are taken to be faster than the step.", "known_errors": ["Against 15 barriers of small molecules on Ru, Rh, Ir and NiAl, derived from measurements (three are those of functionals that match molecular beams, one of them RPBE), the mean absolute error was 0.41 eV (46% of the mean size) in rev-vdW-DF2, 0.50 (55%) in r²SCAN+rVV10, 0.35 (39%) in optB88-vdW and 0.16 (18%) in RPBE. On average rev-vdW-DF2 put the 7 from the gas 0.56 eV (77%) too low, the 5 splittings on the surface 0.29 eV (31%) too low and the 3 recombinations 0.28 eV (22%) too high. In rev-vdW-DF2, 29 differences between them of over 0.2 eV (0.87 on average) were 58% off, and 86% had the right sign. So rev-vdW-DF2 missed our pass mark (0.2 eV and 25%, with differences under 50% off and 85% right in sign). RPBE met it. Trends between faces are barely tested. No measured case had a halogen, a precursor or a large ligand, or was on Mo or a silicide.", "That check is of clean faces. Among spectators only two values were checked, water's binding among O on Ru and CO's barrier to burning among O on Rh (with 0.44 of a layer, against the measured 0.5), and the mean absolute error was 0.18 eV (20% of the mean size) in rev-vdW-DF2, 0.33 (37%) in r²SCAN+rVV10, 0.18 (21%) in optB88-vdW and 0.27 (30%) in RPBE. These are too few for a pass.", "A lower arrangement may exist. A fragment that is no step's reactant has seldom had such a start.", "Of 161 random states and tops on covered faces, a search twice as long from another seed found one lower by over 0.1 eV for 29 (18%), by 1.12 eV at most, and only a higher one for 25. It found one for 1 of the 2 that had none.", "In 14 random cases with no spin in the narrower cells, VASP's r²SCAN+rVV10 gave the saddles' heights over their two ends within 0.008 eV of this program's on average (1.0% of their mean size), and 0.04 eV at worst."], "outcome": "The top is a saddle that was converged on DFT's forces, with a negative curvature along its mode. DFT relaxations from its two sides gave the structures before and after it. Those could stop at 0.05 eV/Å, so either may be a shelf and no true minimum.", "top_above_the_reactants_eV": {"covered": {"rev-vdW-DF2": 1.48, "r²SCAN+rVV10": 1.55, "optB88-vdW": 1.52, "RPBE": 1.72, "range": "0.24 eV, 15% of their mean size (0.07 eV without RPBE)"}, "clean": {"rev-vdW-DF2": 0.9, "r²SCAN+rVV10": 0.94, "optB88-vdW": 0.92, "RPBE": 1.16}}, "top_above_the_free_molecule_eV": {"covered": {"rev-vdW-DF2": 0.97, "r²SCAN+rVV10": 0.75, "optB88-vdW": 0.97, "RPBE": 2.4, "range": "1.65 eV, 130% of their mean size (0.22 eV without RPBE)", "signs": "agree"}, "clean": {"rev-vdW-DF2": 0.16, "r²SCAN+rVV10": -0.02, "optB88-vdW": 0.17, "RPBE": 1.1}}, "top_above_the_products_eV": {"covered": {"rev-vdW-DF2": 0.77, "r²SCAN+rVV10": 0.85, "optB88-vdW": 0.78, "RPBE": 0.83, "range": "0.08 eV, 10% of their mean size (0.08 eV without RPBE)"}, "clean": {"rev-vdW-DF2": 0.76, "r²SCAN+rVV10": 0.84, "optB88-vdW": 0.76, "RPBE": 0.84}}, "reaction_energy_eV": {"covered": {"rev-vdW-DF2": 0.71, "r²SCAN+rVV10": 0.71, "optB88-vdW": 0.75, "RPBE": 0.89, "range": "0.18 eV, 24% of their mean size (0.04 eV without RPBE)", "signs": "agree"}, "clean": {"rev-vdW-DF2": 0.15, "r²SCAN+rVV10": 0.1, "optB88-vdW": 0.16, "RPBE": 0.32}}, "rise_of_the_top_from_the_clean_face_eV": {"rev-vdW-DF2": 0.81, "r²SCAN+rVV10": 0.78, "optB88-vdW": 0.8, "RPBE": 1.3, "range": "0.52 eV, 56% of their mean size (0.03 eV without RPBE)", "signs": "agree"}, "rates": {"about": "By transition-state theory, at kT/h over the highest in free energy of the top and the two sides, with no tunnelling, diffusion or count of equivalent paths. Where two fragments meet, a constant is per site, and is to be multiplied by both coverages. The adsorbate's atoms vibrate harmonically on a rigid slab, with imaginary modes and those under 50 cm⁻¹ raised to that, which understates the entropy of what is loosely bound. They leave out the layer's own vibrations and the entropy of its arrangements.", "°C": [200, 300, 400], "forward": {"rev-vdW-DF2_zero_point_change_to_the_top_eV": -0.05, "rev-vdW-DF2_prefactor_over_the_top_at_300_°C_per_s": "1.2e+12", "log10_rate_constant_per_s": {"rev-vdW-DF2": [-3.2, -0.5, 1.4], "r²SCAN+rVV10": [-3.9, -1.1, 0.9], "optB88-vdW": [-3.6, -0.9, 1.1], "RPBE": [-5.7, -2.6, -0.4], "range": [2.5, 2.1, 1.8], "range_without_RPBE": [0.7, 0.6, 0.5]}}, "backward": {"rev-vdW-DF2_zero_point_change_to_the_top_eV": -0.02, "rev-vdW-DF2_prefactor_over_the_top_at_300_°C_per_s": "1.8e+12", "log10_rate_constant_per_s": {"rev-vdW-DF2": [4.2, 5.6, 6.6], "r²SCAN+rVV10": [3.4, 5.0, 6.1], "optB88-vdW": [4.1, 5.6, 6.6], "RPBE": [3.6, 5.1, 6.2], "range": [0.8, 0.6, 0.5], "range_without_RPBE": [0.8, 0.6, 0.5]}}, "from_the_gas": {"about": "Of an ideal gas that is trapped at every collision, and then either leaves or takes this step, on 15 sites a nm². It assumes a free way to where the path begins, which may be a ready hole in the layer, so the real chance may be orders of magnitude lower.", "collisions_per_site_and_s_at_10_Pa": [12000.0, 11000.0, 10000.0], "log10_chance_per_collision_if_the_way_in_is_free": {"rev-vdW-DF2": [-15.4, -13.5, -12.1], "r²SCAN+rVV10": [-13.1, -11.6, -10.5], "optB88-vdW": [-15.3, -13.5, -12.1], "RPBE": [-30.7, -26.1, -22.9], "range": [17.6, 14.5, 12.4], "range_without_RPBE": [2.3, 1.9, 1.6]}}}, "in_rev-vdW-DF2": {"apart": {"HCOOH*": "O to 1 Ir", "CHOH*": "C to 1 Ir", "O*": "O to 3 Ir"}, "along_the_path": {"before": {"eV_against_the_top_on_the_structures_mesh": -0.63, "parting_O1–C2_Å": 1.4, "bonded": "O to 2 Ir; C to 1 Ir"}, "top": {"eV_against_the_top_on_the_structures_mesh": 0.0, "parting_O1–C2_Å": 2.09, "bonded": "O to 2 Ir; C to 1 Ir"}, "after": {"eV_against_the_top_on_the_structures_mesh": -0.4, "parting_O1–C2_Å": 3.0, "bonded": "O to 3 Ir; C to 1 Ir"}}, "at_the_top": {"bonds_to_the_slab_Å": {"O1–Ir(s)": [2.05, 2.06], "C2–Ir(s)": [1.99]}, "own_bonds_Å": {"C2–H3": 1.09, "C2–O4": 1.31, "O4–H5": 1.0}, "bader_charge_e": -0.54, "bader_charges_e": {"O1": -0.75, "C2": 0.63, "H3": 0.11, "O4": -1.06, "H5": 0.54}, "work_function_eV": {"the_layer_alone": 6.23, "with_it": 6.16}, "wavenumbers_cm-1": "304i 148 168 265 312 367 483 557 616 922 1159 1263 1373 3062 3154", "to_the_nearest_spectators_Å": ["H3–C(l) 2.36", "H5–C(l) 2.95", "O4–C(l) 3.02"], "structure_Å": "O1 0.00 0.00 1.31; C2 -1.65 1.17 1.85; H3 -1.98 0.35 2.50; O4 -1.10 2.10 2.58; H5 -0.80 2.86 2.00; Ir(s) 0.49 1.26 -0.24; Ir(s) -0.84 -1.05 -0.24; Ir(s) -2.19 1.31 -0.06; C(l) -3.38 -1.41 1.78; C(l) 0.48 5.51 1.79; C(l) -3.41 3.88 1.81"}}, "notes": ["In RPBE the reactant lies above the free molecule at this structure, so barriers and rates from that state mean little there."], "run_times": ["a search for a fragment's layers with the learned potential PET-MAD (136 atoms): 3,047 s on 16 vCPUs (AMD EPYC).", "anneals by molecular dynamics, and relaxations with a learned potential, and not DFT (112 atoms): 83 s on one shared H100.", "relaxations with a learned potential, and not DFT (112 atoms): 2 s on one shared H100.", "rev-vdW-DF2 relaxation of a slab in our DFT code, 5 runs (112 atoms): 79 to 88 s each on 16 vCPUs (AMD EPYC).", "rev-vdW-DF2 single point on a slab in our DFT code, with a search for lower electronic states, 3 runs (112 to 117 atoms): 47 to 633 s each on 16 vCPUs (AMD EPYC).", "a search for a fragment's poses with the learned potential PET-MAD (101 atoms): 772 s on 16 vCPUs (AMD EPYC).", "a search for a step's saddles with the learned potential PET-MAD, 2 runs (101 to 117 atoms): 635 to 1,990 s each on 16 vCPUs (AMD EPYC, Intel Xeon).", "a search for a fragment's poses among spectators with the learned potential PET-MAD (117 atoms): 414 s on 16 vCPUs (Intel Xeon).", "rev-vdW-DF2 search for a saddle and its ends in our DFT code, with the learned potential PET-MAD choosing the steps (117 atoms): 1,027 s on 16 vCPUs (AMD EPYC).", "r²SCAN+rVV10 single point on a slab in our DFT code, with a search for lower electronic states, 2 runs (112 to 117 atoms): 358 to 510 s each on 16 vCPUs (AMD EPYC, Intel Xeon).", "optB88-vdW single point on a slab in our DFT code, with a search for lower electronic states, 2 runs (112 to 117 atoms): 72 to 79 s each on 16 vCPUs (AMD EPYC).", "RPBE single point on a slab in our DFT code, with a search for lower electronic states, 2 runs (112 to 117 atoms): 49 to 64 s each on 16 vCPUs (AMD EPYC).", "rev-vdW-DF2 force constants of an adsorbate by finite differences in our DFT code (117 atoms): 1,154 s on 16 vCPUs (AMD EPYC)."]}